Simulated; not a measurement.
{"formula": "CdInAsS", "space_group": "R3m", "property": "Pockels effect", "method": {"name": "r²SCAN perturbation theory for χ⁽²⁾, the Raman tensors and the Born charges, and r²SCAN+rVV10 finite displacements for the vibrations at Γ, in a clamped cell at 0 K and at low optical frequency", "program": "The DFT code, with our own scripts for combining those by Veithen, Gonze and Ghosez's formula", "known_error": "The error of these figures isn't known, since our tests against measurement counted no such run."}, "caution": "Some of these results are doubtful; see the notes after them.", "structure": {"cell": {"a": 4.232, "c": 20.628}, "sites": [["Cd", "3a", 0, 0, 0], ["In", "3a", 0, 0, 0.4981], ["As", "3a", 0, 0, 0.8733], ["S", "3a", 0, 0, 0.3753]], "relaxed_in": "r²SCAN+rVV10", "starting_structure": "a calculated one, made by putting other elements into a structure from the Materials Project or the Crystallography Open Database and relaxing it with the learned potential PET-OMat"}, "values": {"largest_r_pm_per_V": null, "largest_n3r_pm_per_V": null, "largest_n3r_over_the_permittivity_along_the_field_pm_per_V": null}, "ground_state": {"method": "r²SCAN+rVV10", "program": "dft", "energy_above_hull_meV_per_atom": 20, "magnetic_order": "none"}, "notes_on_the_results": {"notes": ["This run failed a check, so its figures are only in these notes, as calculated, and aren't given as values. In r²SCAN+rVV10 the least direct gap is only 0.53 eV, under our limit of 0.7 eV, below which a response of third order depends strongly on the gap, and may not be converged.", "The electrons' response keeps r²SCAN's own gap, which is about 0.6 eV on its k-mesh, though a mesh can miss the band edges. The cell is clamped, as above its acoustic resonances, so the part that a piezoelectric strain adds is left out.", "r in pm/V, with its electrons' and its ions' parts in brackets, and x along a and z along c: r₃₃ = +4.08 (+4.67, −0.59), r₂₂ = −1.80 (−2.88, +1.08), r₅₁ = +0.45 (+0.28, +0.17), r₁₃ = +0.43 (+0.24, +0.19), and symmetry gives the rest.", "The largest coefficient for any polarisation of the light and direction of the field is 4.08 pm/V, for light polarised along c and a field along c. The clamped permittivity along that field is 11.4.", "Of that coefficient, taken as positive, the electrons give +4.67 pm/V and the ions −0.59. The ions' largest parts come from the vibrations at 142 cm⁻¹ (−0.41 pm/V, with its kinetic energy 52% on Cd and 42% on In), 278 cm⁻¹ (−0.09 pm/V, with 85% on S and 11% on In) and 205 cm⁻¹ (−0.08 pm/V, with 73% on As, 15% on Cd and 12% on In).", "The electrons' refractive index n at low frequency is 2.994 for light polarised across c and 2.779 along it. A field E changes the refractive index n by −n³rE/2.", "The product n³r reaches 87.7 pm/V, for about the same light and field as r.", "The ratio of n³r to the clamped permittivity along the field reaches 7.67 pm/V, for about the same light and field as r.", "The remaining notes are on the crystal's structure and ground state.", "At its size, the gap in r²SCAN+rVV10 is typically 20 to 40% too narrow, by our tests, and can be under half the real one."]}, "run_times": {"this_property": ["r²SCAN DFPT Raman tensors and χ⁽²⁾ with their ground state (4 atoms, 6×6×6 k-mesh, 10×10×10 k-mesh for the density and further k-points of its own for the field's response): 3.8 min on 16 vCPUs (AMD EPYC).", "r²SCAN+rVV10 finite-difference Γ-point phonons with their ground state (4 atoms, 392 k-points): 17 s on 16 vCPUs (AMD EPYC).", "r²SCAN DFPT permittivity and Born charges with their ground state (4 atoms, 392 k-points, further k-points of its own for the field's response): 1.8 min on 4 vCPUs (Intel Xeon 6975P-C).", "Together these used 72 vCPU-minutes."]}}